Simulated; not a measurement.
{"formula": "LaAg2Sn2", "space_group": "P4/nmm", "property": "optical response and colour of a metal", "method": {"name": "r²SCAN", "program": "dft", "known_error": "In our tests on 21 metals, its reflectance near 633 nm missed the measured one by 4 percentage points in the median, but by 19 to 28 in copper, TiN and AuAl₂, and in an earlier test by 38 in VN."}, "notes": ["The spectrum is that of independent particles, without local fields or spin–orbit coupling. The free electrons' damping isn't calculated, but taken as 0.1 eV. The transitions between bands are smeared by 0.1 eV, and their lifetimes, which would smooth peaks and dips, are left out.", "A reflectance is a flat surface's at normal incidence, and the colour is that of its mirror reflection in daylight. They and ε are means over polarisations. The film is free-standing and has that mean ε, and the sunlight is AM1.5G. The sphere is far smaller than the wavelength, and a value for a range is a mean over photon energy.", "r²SCAN puts the filled d bands of Ag too high, so any transitions from them begin too low, in a true metal by some tenths of an eV. r²SCAN misplaces the f levels of La, so the transitions from or to them are unreliable.", "The lowest plasmon is taken as the first energy at which ε₁ rises through zero with an ε₂ under 2, or under 5 if that zero is sharp. The strongest peak of energy loss can lie far higher. Over 8 eV ε₁ often grazes zero, so the plasmon can be many eV wide, and another zero could have counted. Its energy hasn't been tested against measurement."], "caution": "The crystal's structure or ground state is in some doubt; see the notes after the results.", "structure": {"origin_choice": 2, "cell": {"a": 4.59, "c": 11.695}, "sites": [["La", "2c", 0.25, 0.25, 0.2408], ["Ag", "2a", 0.75, 0.25, 0], ["Ag", "2c", 0.25, 0.25, 0.6395], ["Sn", "2b", 0.75, 0.25, 0.5], ["Sn", "2c", 0.25, 0.25, 0.8665]], "relaxed_in": "r²SCAN", "starting_structure": "a guess, made by putting other elements into another crystal's structure, and relaxing or resizing it with learned potentials"}, "values": {"unscreened_plasma_energy_of_free_electrons_eV": 3.97, "least_unscreened_plasma_energy_over_polarisations_eV": 3.08, "polarisation_of_plasmon_and_onset": "across c", "lowest_plasmon_eV": 12.08, "interband_onset_eV": null, "reflectance_percent": {"450 nm": 52, "550 nm": 52, "633 nm": 54, "650 nm": 54}, "permittivity_at_633_nm": {"ε1": -0.76, "ε2": 19}, "interband_ε2": {"0.5 eV": 50, "0.75 eV": 26, "1 eV": 23, "1.25 eV": 25, "1.5 eV": 23, "2 eV": 19, "3 eV": 13, "5 eV": 6.1}, "plasmonic_quality_−ε1/ε2_at_633_nm": 0.04, "colour_CIELAB": {"L*": 78, "a*": 1, "b*": 1, "C*": 1}, "sunlight_absorbed_by_an_opaque_piece_percent": 42, "daylight_through_a_10_nm_film_percent": 25, "width_of_hyperbolic_range_eV": 0.0, "absorption_of_a_small_sphere_in_water_um2_per_um3": {"400 to 700 nm": 16, "700 to 1350 nm": 5.8}, "mean_interband_ε2_from_800_to_2500_nm": 27}, "ground_state": {"method": "r²SCAN", "program": "dft", "energy_above_hull_meV_per_atom": 26, "magnetic_order": "none"}, "notes_on_the_results": {"notes": ["The free electrons' plasma energy is 3.97 eV (4.4 across c and 3.1 along c). The plasmon is given for light polarised across c, where the crystal conducts best. With the transitions between bands, the lowest plasmon lies at 12.08 eV, where that polarisation's ε₁ rises through zero and ε₂, with the free electrons' part, is 0.75.", "For light polarised across c, the ε₂ of the transitions between bands is already over 1 at 0.3 eV, the lowest energy that is looked at, so no onset is given. A clear window, in which it stays under 1 just above the plasmon, is looked for only where the plasmon lies under 5 eV.", "At 633 nm, by axis, ε is −1.8 + 19i across c and 1.3 + 19i along c. Depending on the polarisation, it reflects 55% across c and 52% along c, a contrast of 3 points.", "The absorption of a small sphere of it in water has no strong, clear peak between 0.5 and 5 eV, but rises to 86 μm² per μm³ by 5 eV. The sphere's plasmon needs ε₁ near −3.5 and a small ε₂.", "From 0.92 eV to 2.35 eV, ε₁ is negative for one polarisation and positive for another, and that is the widest of several such stretches. But to count as hyperbolic it has to be larger in size than ε₂ in both, and no such range is 0.05 eV wide. Within that stretch it comes nearest at 1.01 eV, where ε is −9.1 + 28i across c and 5.3 + 17i along c.", "The remaining notes are on the crystal's structure and ground state.", "Another structure of this formula, one built by analogy with a form of LaAg₂Ge₂, in space group I4/mmm, lies 26 meV per atom below the crystal."]}, "run_times": {"this_property": ["r²SCAN single point with independent-particle optics (10 atoms, 256 k-points, 128-point k-mesh for the optics, 171 bands, k·p interpolation between the k-points): 1.8 min on 4 vCPUs (Intel Xeon)."]}}